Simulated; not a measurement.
{"formula": "SrSiO3", "space_group": "P2_1/c", "property": "doping limits", "method": {"name": "r²SCAN supercells of the charged native defects, at one k-point, corrected for their size, and set against HSE06's band edges", "program": "VASP 6.6.1, with our DFT code for the band edges and the permittivity, and pydefect 0.10.1 for the correction", "known_error": "Where two crystals' limits differed by 0.75 eV or more, the one with the lower value had reached the higher measured carrier density in 26 of 26 p-type pairs, mostly against three oxides, and 36 of 47 n-type ones, and in wide gaps the limits can be too hopeful by 0.7 eV or more."}, "notes": ["The limits are from vacancies of Sr, Si and O; the vacancy of a whole Si₄O₁₂ ion; interstitial Sr, Si and O; the antisites O on Sr, O on Si, Sr on O, Si on O and Si on Sr. Of the sites of O, only three were calculated. Net charges are in brackets, with any spin. With its electrons paired, each is taken at its usual charges, or, if it has none, at growing charges of both signs, up to one that is too great for it, and beyond 4 only as far as its ions' full charges lead. Unpaired electrons are tried where one of those states has a level for them. A listed state needn't be the defect's stable one anywhere in the gap, and at a high charge may include carriers that the host traps beside it. No molecular ion was calculated as an interstitial. The supercell has 80 atoms, and its images lie 9.6 Å apart. There, at one mean-value k-point, away from Γ, VASP relaxed 116 defect structures with PBEsol, and then, with r²SCAN, each defect's best at each charge that it held. A relaxation stops, often at its first step in the second functional, once it is predicted to gain under 4 meV more in the first or 8 meV in the second, and that gain is counted. One that runs out of steps may have up to 50 meV left. The size correction (after Kumagai and Oba) uses a static permittivity of 7.5 to 10.2 by axis.", "A limit is the Fermi level at which the first of these native defects costs nothing, and says nothing of whether a dopant dissolves or is shallow.", "The remaining notes are on the crystal's structure and ground state.", "The measured crystal that matches it was made under high pressure, and may be only metastable at normal pressure.", "A real form can lie above another if it is made at high pressure or temperature. DFT can also misrank two forms, as r²SCAN puts rutile above anatase, and hcp Co above bcc.", "The gap in r²SCAN is typically 20 to 30% too narrow, by our tests."], "caution": "Some of these results are doubtful; see the notes after them.", "values": {"host_band_gap_eV": 6.51, "p_type_limit_above_valence_band_eV": 1.19, "n_type_limit_below_conduction_band_eV": 0.99, "growth_for_these_limits": "the best for each doping", "are_only_lower_bounds": true}, "structure": {"cell": {"a": 7.476, "b": 6.079, "c": 13.487, "beta": 117}, "sites": [["Sr", "4e", 0.2151, 0.0994, 0.1256], ["Sr", "4e", 0.2565, 0.5907, 0.3404], ["Si", "4e", 0.1586, 0.0881, 0.4081], ["Si", "4e", 0.4505, 0.6498, 0.1183], ["O", "4e", 0.0122, 0.6163, 0.8529], ["O", "4e", 0.0564, 0.176, 0.8997], ["O", "4e", 0.3072, 0.0898, 0.3441], ["O", "4e", 0.318, 0.0596, 0.5422], ["O", "4e", 0.3979, 0.629, 0.5471], ["O", "4e", 0.4333, 0.6737, 0.2312]], "relaxed_in": "r²SCAN", "starting_structure": "a measured one from the Crystallography Open Database"}, "ground_state": {"method": "r²SCAN", "program": "our DFT code", "energy_above_hull_meV_per_atom": 26, "magnetic_order": "none"}, "notes_on_the_results": {"notes": ["Aligned by the mean electrostatic potential, HSE06's valence-band top lies 0.81 eV below r²SCAN's, and its conduction-band bottom 0.22 eV above r²SCAN's, whose gap is 5.48 eV with the supercell's settings. The chemical potentials are bounded by the crystal's competing phases, calculated in our DFT code with r²SCAN at 0 K, and by O₂ at 1000 K and 1 bar, with free energies from CODATA and the NIST-JANAF tables. Any lower form of its own formula is ignored.", "p-type limit: 1.19 eV, counted from the valence-band top into the gap. With the Fermi level there, the O vacancy (2+) costs nothing. This is in the growth that favours p-type doping most, with chemical potentials, counted from the elements at 0 K, of −5.75 eV for Sr, −7.17 eV for Si and −1.10 eV for O, in equilibrium with O₂ gas at 1000 K and 1 bar and solid Sr₂SiO₄ from the Materials Project.", "In that growth, with the Fermi level at the valence-band top, the formation energies, in the order in which the donors would pin it, are −2.38 eV for the O vacancy (2+), −1.77 eV for Sr on O (4+), −0.77 eV for interstitial Si (4+), −0.78 eV for Si on O (6+), −0.11 eV for Si on Sr (2+), 0.65 eV for interstitial Sr (2+), 2.38 eV for Si on O (5+, spin 1/2), 1.74 eV for Sr on O (3+, spin 1/2), 3.01 eV for Si on O (4+), 2.65 eV for interstitial Si (3+, spin 1/2), 5.60 eV for Si on O (3+, spin 1/2), 5.21 eV for Sr on O (2+), 2.76 eV for the O vacancy (+, spin 1/2), 3.81 eV for Si on Sr (+, spin 1/2), 8.07 eV for Si on O (2+), 5.31 eV for O on Si (+, spin 1/2), 5.54 eV for interstitial Sr (+, spin 1/2), 9.99 eV for Sr on O (+, spin 1/2) and 12.63 eV for Si on O (+, spin 1/2). For the Si₄O₁₂ vacancy (8+) and a lower form of Sr on O (4+) there is only a rough estimate from PBEsol, by which each would pin the Fermi level later. Around the O vacancy (2+), one Si atom nearby moves 1.1 Å away from the site, and then has 4 O at 1.57 to 1.74 Å.", "n-type limit: 0.99 eV, counted from the conduction-band bottom into the gap. With the Fermi level there, the Sr vacancy (2−) costs nothing. This is in the growth that favours n-type doping most, with chemical potentials, counted from the elements at 0 K, of −2.16 eV for Sr, 0.00 eV for Si and −4.69 eV for O, in equilibrium with elemental Si and solid Sr₂SiO₄ from the Materials Project.", "In that growth, with the Fermi level at the conduction-band bottom, the formation energies, in the order in which the acceptors would pin it, are −1.97 eV for the Sr vacancy (2−), −2.22 eV for O on Sr (4−), −0.98 eV for interstitial O (2−), −1.76 eV for O on Si (6−), −0.75 eV for the Si vacancy (4−), 0.55 eV for O on Si (5−, spin 1/2), 0.71 eV for Si on O (2−), 1.25 eV for O on Sr (3−, spin 1/2), 2.32 eV for Si on O (4−), 1.75 eV for the Si vacancy (3−, spin 1/2), 2.20 eV for Si on O (3−, spin 1/2), 2.94 eV for O on Si (4−), 5.60 eV for O on Si (3−, spin 1/2), 4.04 eV for O on Sr (2−), 2.49 eV for interstitial O (−, spin 1/2), 2.52 eV for Si on O (−, spin 1/2), 3.09 eV for the Sr vacancy (−, spin 1/2), 7.47 eV for Sr on O (2−), 8.71 eV for O on Si (2−), 7.06 eV for Sr on O (−, spin 1/2), 8.52 eV for O on Sr (−, spin 1/2) and 12.03 eV for O on Si (−, spin 1/2). Where a defect costs more at a greater charge, by these energies it never takes that charge with the Fermi level in the gap. For a lower form of Sr on O (2−), Sr on O (4−) and a lower form of Si on O (4−) there is only a rough estimate from PBEsol, by which each would pin the Fermi level later. Around the Sr vacancy (2−), its 8 nearest O (at first 2.50 to 3.05 Å away) move by up to 0.5 Å outwards and 0.3 Å inwards.", "HSE06 often falls short in a gap this wide. DD-RSH-CAM, a hybrid whose exact exchange follows the crystal's screening in r²SCAN, puts the band edges 8.8 eV apart, by our DFT code and without spin–orbit coupling. In oxides that is often 0.5 eV or more too wide. With its edges in place of HSE06's, the same defects would give a p-type limit of 2.80 eV and an n-type limit of 1.63 eV. That can't be trusted across so large a difference, but the limits from HSE06 are probably too hopeful.", "O on Sr (2+), O on Sr (+), O on Si (2+) and Si on Sr (3+) are left out, since each doesn't hold that charge here, and takes electrons from the valence band or from distant atoms. Whether a defect holds a charge was tested only in PBEsol or r²SCAN, so a state that is left out might be held with the Fermi level between r²SCAN's band edge and HSE06's.", "The remaining notes are on the crystal's structure and ground state.", "The crystal lies 26 meV per atom above another structure of this formula, a measured one (COD 2006166) in space group C2/c."]}, "run_times": {"this_property": ["Our DFT code, r²SCAN single point (40 atoms, 18 k-points): 12 s on 4 vCPUs (AMD EPYC 9R45).", "Our DFT code, HSE06 single point with band energies (40 atoms, 12 k-points, bands at 1 k-point): 93 s on 16 vCPUs (Intel Xeon).", "Our DFT code, r²SCAN single point with band energies (40 atoms, 36 k-points, bands at 4 k-points): 27 s on 4 vCPUs (Intel Xeon 6975P-C).", "Our DFT code, r²SCAN DFPT Γ-point phonons, permittivity and Born charges with their ground state (40 atoms, 18 k-points, further k-points of its own for the field's response): 2.2 min on 16 vCPUs (AMD EPYC).", "pydefect, finite-size charge corrections, 157 runs: 2 to 4 s each on 4 vCPUs, summing to 6.3 min.", "Our DFT code, r²SCAN DFPT permittivity and Born charges with their ground state (40 atoms, 18 k-points, further k-points of its own for the field's response): 40 s on 16 vCPUs (AMD EPYC).", "Our DFT code, RPA@r²SCAN dielectric matrix at one q-point with its ground state (40 atoms, 2 k-points, 2,278 empty bands, 100 eV screening cutoff): 3.0 min on 16 vCPUs (Intel Xeon).", "Our DFT code, DD-RSH-CAM single point (40 atoms, 12 k-points): 4.3 min on 16 vCPUs (Intel Xeon).", "Our DFT code, DD-RSH-CAM's screened stand-in single point with band energies (40 atoms, 12 k-points, bands at 1 k-point): 1.8 min on 16 vCPUs (AMD EPYC).", "Its runs, timed or not, include those on the perfect crystal, and any on an element, but not those behind its hull of competing phases."]}}